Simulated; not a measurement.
{"formula": "CdBe4Te5", "space_group": "I-4m2", "property": "electronic permittivity and Born charges", "method": {"name": "HSE06 perturbation theory, with the ions held, on the structure from r²SCAN+rVV10", "program": "dft", "known_error": "In our tests of HSE06 on 19 crystals without moments, the electronic permittivity was typically 2% from the measured one, and at worst 35% too low."}, "notes": ["Those differ slightly, which adds to the error of any difference between the runs, and can by itself fail a check.", "The indices and the reflectance, at normal incidence, hold well below the gap and above the vibrations, and the polarisability is by Clausius and Mossotti's relation. A single permittivity is a mean over directions, and the single index and the reflectance follow from the mean electronic permittivity. The principal indices are listed lowest first, and the birefringence is their spread.", "Tensors have x along a and y in the plane of a and b, and a Born tensor is that of the atom at its site's listed position, with a row for each direction of the field. An element's sites are numbered in the structure's order.", "The structure's stability wasn't tested in HSE06.", "The values leave out spin–orbit coupling.", "The remaining notes are on the crystal's structure and ground state.", "The gap in r²SCAN+rVV10 is typically 20 to 30% too narrow, by our tests.", "With spin–orbit coupling a gap in r²SCAN+rVV10 is usually too narrow, so it needn't be nearer the real one than the gap without."], "caution": "Some of these results are doubtful; see the notes after them.", "values": {"electronic_permittivity": 6.94, "refractive_index": 2.63, "principal_refractive_indices": [2.622, 2.622, 2.659], "birefringence": 0.037, "reflectance_below_the_gap": 0.202, "electronic_polarisability_Å3_per_formula_unit": 39.0, "electronic_permittivity_tensor": [[6.88, 0, 0], [0, 6.88, 0], [0, 0, 7.07]], "born_charges_e": [{"site": "Cd", "mean": 2.04, "tensor": [[1.87, 0, 0], [0, 1.87, 0], [0, 0, 2.37]]}, {"site": "Be1", "mean": 1.49, "tensor": [[1.53, 0, 0], [0, 1.49, 0], [0, 0, 1.43]]}, {"site": "Be2", "mean": 1.49, "tensor": [[1.44, 0, 0], [0, 1.66, 0], [0, 0, 1.38]]}, {"site": "Te1", "mean": -1.5, "tensor": [[-1.53, 0, 0], [0, -1.53, 0], [0, 0, -1.44]]}, {"site": "Te2", "mean": -1.72, "tensor": [[-1.8, 0, 0], [0, -1.53, 0], [0, 0, -1.83]]}, {"site": "Te3", "mean": -1.53, "tensor": [[-1.56, 0, 0], [0, -1.58, 0], [0, 0, -1.44]]}]}, "structure": {"cell": {"a": 4.074, "c": 29.612}, "sites": [["Cd", "2a", 0, 0, 0], ["Be", "4e", 0, 0, 0.2033], ["Be", "4e", 0, 0, 0.3905], ["Te", "2c", 0, 0.5, 0.25], ["Te", "4f", 0, 0.5, 0.0637], ["Te", "4f", 0, 0.5, 0.6565]], "relaxed_in": "r²SCAN+rVV10", "starting_structure": "a calculated one, made by putting other elements into a structure from the Materials Project or the Crystallography Open Database and relaxing it with the learned potential PET-OMat"}, "ground_state": {"method": "r²SCAN+rVV10", "program": "dft", "energy_above_hull_meV_per_atom": 34, "magnetic_order": "none"}, "notes_on_the_results": {"notes": ["The field's k-mesh was a little too coarse. So HSE06's response is corrected by two thirds of the change that r²SCAN shows from that mesh to a converged one, since HSE06's electronic permittivity changed by about that share in our tests. Uncorrected, the mean electronic permittivity is 6.89."]}, "run_times": {"this_property": ["HSE06 single point (10 atoms, 25 k-points): 13 s on 16 vCPUs (AMD EPYC).", "HSE06 DFPT permittivity and Born charges with their ground state (10 atoms, 25 k-points): 6.7 min on 16 vCPUs (AMD EPYC).", "HSE06 DFPT permittivity and Born charges with their ground state (10 atoms, 81 k-points): 17 min on 32 vCPUs (AMD EPYC).", "r²SCAN DFPT permittivity and Born charges with their ground state (10 atoms, 25 k-points): 80 s on 4 vCPUs (AMD EPYC).", "r²SCAN DFPT permittivity and Born charges with their ground state (10 atoms, 81 k-points): 66 s on 16 vCPUs (AMD EPYC).", "r²SCAN DFPT permittivity and Born charges with their ground state (10 atoms, 81 k-points, further k-points of its own for the field's response): 41 s on 16 vCPUs (AMD EPYC).", "Together these used 11 vCPU-hours."]}}